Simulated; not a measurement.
{"formula": "Ho3Pt", "space_group": "Pnma", "property": "surface energy and work function", "of": {"face": "(0 0 1)", "termination": "Pt, with Ho at 0.52 Å beneath it as cut"}, "method": {"name": "r²SCAN on a slab", "program": "our DFT code", "known_error": "In our r²SCAN tests on four faces of Fe and Ni, work functions were 0.25 to 1.0 eV too low, and Fe's mean surface energy matched measurement; other magnets' are untested."}, "notes": ["The slab was started in the crystal's magnetic order, and no other was tried at the face.", "The surface stress is rough: in our test on one face of a metal, it went from 0.8 to 1.9 N/m with the mesh and the thickness.", "The cut breaks 20.9 Ho–Ho (3.57 to 3.65 Å) and 12.0 Ho–Pt (2.77 to 3.36 Å) bonds per nm², for the two new faces together.", "The slab is bare and stoichiometric. A learned potential (PET-OMat) chose its cut and starting positions, from which r²SCAN relaxed it. A reconstruction may have been missed, and no other thickness was tried.", "The values leave out spin–orbit coupling.", "The remaining notes are on the crystal's structure and ground state.", "Ho is calculated as trivalent, with its 4f electrons held in the core, so their moment and levels are left out. Its PAW file is pslibrary's, regenerated with an added f projector that was set by agreement with VASP.", "The ground state's values with spin–orbit coupling are our DFT code's without it, plus the changes that VASP finds in r²SCAN, since our DFT code can't add it with our PAW files that hold 4f electrons in the core."], "caution": "The crystal's structure or ground state is in some doubt; see the notes after the results.", "values": {"surface_energy_J_per_m2": 1.25, "work_function_eV": 3.44, "tensile_surface_stress_averaged_over_directions_N_per_m": -0.1, "outer_atoms_move_out_from_slab_middle_A": {"Pt": -0.61}}, "structure": {"cell": {"a": 6.99, "b": 9.566, "c": 6.412}, "sites": [["Ho", "4c", 0.0271, 0.25, 0.1336], ["Ho", "8d", 0.1754, 0.0622, 0.6802], ["Pt", "4c", 0.3846, 0.25, 0.9482]], "relaxed_in": "r²SCAN", "starting_structure": "a calculated one from the Materials Project", "slab": {"atoms": 32, "thickness_A": 12.8, "surface_cell": {"a": 6.99, "b": 9.57, "gamma": 90.0}}}, "ground_state": {"method": "r²SCAN", "program": "our DFT code", "energy_above_hull_meV_per_atom": 3, "magnetic_order_without_4f_moments": "ferromagnetic", "kind_of_order_is_decided_in_this_method": false}, "notes_on_the_results": {"notes": ["The remaining notes are on the crystal's structure and ground state.", "The magnetic order is undecided, since the lowest states are too close to rank with confidence. DFT often gives a metal weak moments, outside its 4f shells, that the real one lacks, so this one's may not be real. In the real crystal, ordered 4f spins can induce such weak moments, and set their order.", "Its lanthanide's own metal may have a lower magnetic order or stacking than we have counted, which could raise the energy above the hull slightly."]}, "run_times": {"this_property": ["The learned potential PET-OMat, first guess at the structure, which DFT may not use (16 atoms): 8 s on 4 vCPUs (Intel Xeon).", "The learned potential PET-OMat, screening and relaxations of candidate slabs, 3 runs (at most 96 atoms): from 36 s (1 face) to 2.5 min (14 faces) on 16 vCPUs (AMD EPYC), summing to 4.2 min.", "Our DFT code, r²SCAN relaxation in a fixed cell, 3 runs (32 atoms, spin-polarised, cell with vacuum): from 4.8 min (24 k-points, 5 steps) to 25 min (24 k-points, 10 steps) on 16 vCPUs (Intel Xeon), summing to 35 min.", "Our DFT code, r²SCAN single point, 6 runs (spin-polarised): from 2.5 min (16 atoms, 504 k-points) to 10 min (32 atoms, 72 k-points, cell with vacuum) on 16 vCPUs (Intel Xeon), summing to 39 min.", "Together these used 21 vCPU-hours.", "These runs were for 3 cuts of its faces together."]}}